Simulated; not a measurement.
{"formula": "Mo5O14", "space_group": "P-1", "property": "a calculation that gave no result", "of": {"calculation": "a search for hops in a learned potential", "settings": {"ion": "O", "by": "vacancy"}}, "method": {"name": "a search for hops in a learned potential, for the crystal as relaxed in r²SCAN+U (U = 2.7 eV on Mo)", "program": "UPET 0.3.1, and the DFT code"}, "notes": ["The remaining notes are on the crystal's structure and ground state.", "The gap in r²SCAN+U may be too narrow, but a U on Mo or W can also open a gap in a crystal that is really a metal.", "r²SCAN+U can choose the wrong magnetic order, or give one to a crystal that really has none.", "With a U, an order of the d orbitals can distort a crystal far more than it really does."], "structure": {"cell": {"a": 5.479, "b": 6.744, "c": 30.921, "alpha": 91.07, "beta": 90.09, "gamma": 90.07}, "sites": [["Mo", "2i", 0.2261, 0.1998, 0.0349], ["Mo", "2i", 0.2318, 0.5462, 0.1306], ["Mo", "2i", 0.2403, 0.9087, 0.2255], ["Mo", "2i", 0.2423, 0.6273, 0.4179], ["Mo", "2i", 0.2471, 0.2774, 0.3188], ["Mo", "2i", 0.2572, 0.1258, 0.9178], ["Mo", "2i", 0.2592, 0.7723, 0.8194], ["Mo", "2i", 0.2618, 0.3958, 0.7278], ["Mo", "2i", 0.266, 0.0445, 0.6309], ["Mo", "2i", 0.2744, 0.6991, 0.5349], ["O", "2i", 0.0039, 0.0964, 0.197], ["O", "2i", 0.0136, 0.7495, 0.0951], ["O", "2i", 0.0171, 0.7888, 0.3996], ["O", "2i", 0.0199, 0.4349, 0.2986], ["O", "2i", 0.0355, 0.5873, 0.8566], ["O", "2i", 0.037, 0.2413, 0.7507], ["O", "2i", 0.0399, 0.8828, 0.6489], ["O", "2i", 0.0418, 0.5357, 0.5493], ["O", "2i", 0.0566, 0.9178, 0.9564], ["O", "2i", 0.2338, 0.4404, 0.3773], ["O", "2i", 0.2365, 0.7249, 0.1729], ["O", "2i", 0.2422, 0.4155, 0.0679], ["O", "2i", 0.2428, 0.0913, 0.2777], ["O", "2i", 0.2436, 0.765, 0.4798], ["O", "2i", 0.2573, 0.2647, 0.9797], ["O", "2i", 0.2578, 0.9143, 0.5681], ["O", "2i", 0.2617, 0.9397, 0.877], ["O", "2i", 0.2653, 0.5851, 0.7773], ["O", "2i", 0.2678, 0.2241, 0.6733], ["O", "2i", 0.443, 0.4181, 0.4563], ["O", "2i", 0.4582, 0.3821, 0.1486], ["O", "2i", 0.459, 0.0373, 0.0496], ["O", "2i", 0.4651, 0.0878, 0.3571], ["O", "2i", 0.4658, 0.7285, 0.2532], ["O", "2i", 0.4818, 0.2875, 0.8996], ["O", "2i", 0.4831, 0.9348, 0.799], ["O", "2i", 0.4839, 0.5932, 0.6955], ["O", "2i", 0.4869, 0.2488, 0.5951]], "relaxed_in": "r²SCAN+U (U = 2.7 eV on Mo)", "starting_structure": "a calculated one from the Materials Project"}, "ground_state": {"method": "r²SCAN+U", "program": "dft", "energy_above_hull_meV_per_atom": 6, "magnetic_order": "antiferromagnetic"}, "notes_on_the_results": {"notes": ["No barrier is given for O by vacancies, since the search in the learned potential failed to reach the saddle of a hop that may decide the barrier. So DFT had no sound path to calculate. The search ran in the learned potential PET-OMat, in a supercell of 152 atoms that repeats every 8.7 Å, with the crystal's lattice held. The vacancy and its saddles were then relaxed again in a cell of 304 atoms (11.0 Å), whose energies are given. The potential has no notion of charge. In PET-OMat the perfect supercell is slightly unstable: relaxed from small random shifts, its atoms end up to 0.15 Å from their sites, and its energy falls by 0.5 meV per atom, or 0.08 eV in all. The hops are those of the distorted supercell, with one of each kind standing for the rest. The vacancy is lowest at O6. It is 0.02 eV higher at O24, 0.07 eV higher at O1, 0.13 eV higher at O4 and 0.20 eV higher at O26. A plain vacancy at O14 or O15 isn't stable. Energies are counted from the vacancy's lowest form. The vacancy's lowest hops are one from the spread-out form on O10/O16/O20/O23/O8 to O19, in which 5 atoms move, but not in step, by 2.72, 0.82, 0.82, 0.77 and 0.76 Å, with its saddle at 0.64 eV (0.86 in the smaller cell); one from O24 to O27, of 2.73 Å, at 0.69 eV; one from O5 to O18, of 2.76 Å, at 0.73 eV (0.94 in the smaller cell); one from O6 to O19, of 2.71 Å, at 0.80 eV (1.10 in the smaller cell); one from O26 to O17, of 2.70 Å, at 0.81 eV. Of 241 candidate hops, 39 were followed to a saddle. As the potential relaxes them, without DFT, the hops that it followed to a saddle cross the crystal along b at 1.02 eV, which is at best an upper limit. That figure doesn't count as a value. Halfway along, and roughly relaxed by the potential in the smaller cell, 2 hops whose saddles weren't reached lie at 0.57 eV and 0.74 eV. The search broke down there, so that is no result. Every barrier, place, length and energy here, but the perfect crystal's, comes from structures that the learned potential relaxed and DFT didn't. Fixed settings of the search for hops, unless a run says otherwise: BFGS relaxes the defect's forms to 0.015 eV/Å or for 150 steps, whichever comes first. Each hop is first relaxed halfway along, in up to 5 of the roomiest ways past the atoms in between. Only hops that may bear on a barrier, and a few more, get a band, by one of those ways. Another way gets one only if its middle lies below that band's top, so a lower way can be missed. A band starts with 5 to 9 images between its ends, and has springs of 1 eV/Å² and the improved tangent. FIRE moves it to 0.3 eV/Å or for 25 steps, and then, with its top image climbing and looser limits for the others, to 0.04 eV/Å or for 80 steps. A band that passes a resting place is split there. A top image that hasn't settled is then moved on its own, by BFGS. A hop is given up if its ends relax to other places, if over 0.12 eV/Å is left on its top image, or if an atom jumps over 2.2 Å between images. In a larger cell BFGS relaxes each form and saddle to 0.01 eV/Å or for 110 steps, with a saddle kept from moving along its unstable mode, or along its band if none is found. It counts as lost there if its fastest atom's distance to one of its 4 nearest neighbours changes by over 0.3 Å. Any band still running 120 minutes into the search is stopped, and so is any relaxation at 180 minutes. Fixed settings of the denser bands in PET-OMat: up to 12 hops that still have no saddle, and may decide the easiest path or the barrier that was asked for, get such bands from two starts, and keep the lower. Those have 7 to 35 images between their ends, whatever number the run has set, and springs of 5 eV/Å². FIRE moves them whole for up to 250 steps, and only then do their top images climb, by BFGS. They are given up 220 minutes into the search, and in this potential the search's other two limits on time are 180 minutes longer than usual. Within one search, any second potential only recalculates the energies, with no atom moved, and its figures aren't given here.", "The remaining notes are on the crystal's structure and ground state.", "The crystal's relaxation began in space group P2_1/c with 76 atoms in the primitive cell, and didn't keep that symmetry."]}, "run_times": {"this_calculation": ["The learned potential PET-OMat, relaxations and nudged elastic bands for a vacancy's hops, then single points of the smaller cell in MACE-MPA-0 (151 atoms, at least 39 paths, minima and saddles relaxed again with 303 atoms): 5.3 h on 16 vCPUs (AMD EPYC)."]}}